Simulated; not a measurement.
{"formula": "WO(PO4)", "space_group": "C2/c", "property": "electric field gradients and quadrupole couplings", "method": {"name": "r²SCAN+U (U = 3 eV on W)", "program": "dft", "known_error": "In our tests on 74 crystals, none a known magnet or with a U, 83 quadrupole couplings lay typically 10% from the measured ones, but small ones can be far off, and in four salts with nearly degenerate d orbitals Fe's Mössbauer splittings were mostly 1.6 to 3 times too large."}, "notes": ["The gradients are for atoms at rest. Vzz is the tensor's principal value of largest size. A coupling is the size of eQVzz/h, for the isotope's tabulated quadrupole moment Q (Stone, IAEA, INDC(NDS)-0833, 2021). A site's number counts its element's sites in the structure's order.", "Spin–orbit coupling is left out, which can move the gradients at and beside W. In our tests it moved some heavy elements' by next to nothing, and Bi's in Bi₂Se₃ by over half.", "We haven't compared a gradient at W with measurement, so the known error doesn't cover it.", "The gradients are those of the magnetic state, whose order, uneven filling of the orbitals or slight distortion can give a site a gradient or an asymmetry that the structure's symmetry forbids. Where it makes a site's atoms differ, the largest is given. An NQR line leaves out the hyperfine field of that order, which would split it.", "The remaining notes are on the crystal's structure and ground state.", "The gap in r²SCAN+U may be too narrow, but a U on Mo or W can also open a gap in a crystal that is really a metal.", "The magnetic orders were compared without spin–orbit coupling, which is strong on W, and can change which is lowest.", "r²SCAN+U can choose the wrong magnetic order, or give one to a crystal that really has none.", "A U can give moments to a compound with one d electron that really has none, as it does the metal SrVO₃, and VO₂, whose ions really pair."], "caution": "Some of these results are doubtful; see the notes after them.", "values": {"sites": {"W": {"Vzz_1e21_V_per_m2": 7.41, "asymmetry": 0.84}, "P": {"Vzz_1e21_V_per_m2": 1.61, "asymmetry": 0.99}, "O1": {"Vzz_1e21_V_per_m2": 1.95, "asymmetry": 0.71, "Vzz_axis": "along c", "isotope": "17O", "quadrupole_coupling_size_MHz": 1.21, "highest_NQR_line_MHz": 0.335}, "O2": {"Vzz_1e21_V_per_m2": 10.6, "asymmetry": 0.34, "Vzz_axis": "towards a neighbouring P", "isotope": "17O", "quadrupole_coupling_size_MHz": 6.56, "highest_NQR_line_MHz": 1.93}, "O3": {"Vzz_1e21_V_per_m2": 10.6, "asymmetry": 0.04, "Vzz_axis": "towards a neighbouring P", "isotope": "17O", "quadrupole_coupling_size_MHz": 6.57, "highest_NQR_line_MHz": 1.97}}}, "structure": {"cell": {"a": 7.436, "b": 7.293, "c": 7.34, "beta": 120.05}, "sites": [["W", "4a", 0, 0, 0], ["P", "4e", 0, 0.3836, 0.25], ["O", "4e", 0, 0.9372, 0.25], ["O", "8f", -0.0076, 0.2613, 0.0761], ["O", "8f", 0.1897, 0.5095, 0.3415]], "relaxed_in": "r²SCAN+U (U = 3 eV on W)", "starting_structure": "a calculated one from the Alexandria database"}, "ground_state": {"method": "r²SCAN+U", "program": "dft", "energy_above_hull_meV_per_atom": 15, "magnetic_order": "antiferromagnetic"}, "notes_on_the_results": {"notes": ["By Löwdin's projections, O1's p orbital along the axis of Vzz holds 1.60 electrons, and the two across it 1.64 each on average; O2's p orbital along the axis of Vzz holds 1.53 electrons, and the two across it 1.78 each on average; O3's p orbital along the axis of Vzz holds 1.53 electrons, and the two across it 1.77 each on average. These counts move charge from anions to cations, so they compare only between sites with like neighbours, and to about 0.03 electron. In our tests such counts followed large changes of a gradient, but not always those of about 10%.", "Where the asymmetry is near 1, Vzz's sign and axis say little.", "The remaining notes are on the crystal's structure and ground state.", "The crystal lies 15 meV per atom above another structure of this formula, one from the Materials Project in space group P2_12_12_1.", "The electrons with a U may settle in several states, and this is the lowest that a search found in this cell."]}, "run_times": {"this_property": ["r²SCAN+U single point with electric field gradients (28 atoms, 120 k-points, spin-polarised): 39 s on 16 vCPUs (AMD EPYC).", "r²SCAN+U single point (28 atoms, 120 k-points, spin-polarised): 46 s on 16 vCPUs (AMD EPYC).", "Together these used 23 vCPU-minutes."]}}